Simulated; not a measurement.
{"formula": "EuSc2Se4", "space_group": "Pnma", "property": "magnetic ground state among collinear orders", "method": {"name": "r²SCAN", "program": "dft", "known_error": "On compounds whose moments are Eu's in our tests, it told rightly whether a magnet has a net moment or is an antiferromagnet in 40 of 65, gave a net moment to 25 of the 51 antiferromagnets, and gave moments to all 6 that have no magnetic order. Its competing phases and elements may have used any of our builds. Put on one zero, their energies agreed within 0.13 meV per atom in nine of ten, but about one magnetic run in fifty ended in another state."}, "notes": ["The moments are spins alone, and a site's is that within a sphere whose radius is about 0.4 of its atom's shortest bond.", "r²SCAN can make the volume of a compound of divalent Eu 5% too small.", "r²SCAN puts europium's filled 4f states too high, so the real gap may be much wider than r²SCAN's."], "caution": "Some of these results are doubtful; see the notes after them.", "values": {"magnetic_order": "antiferromagnetic", "kind_of_order_is_decided_in_this_method": false, "net_moment_μB_per_formula_unit": 0.0, "site_moments_μB": {"Eu": [6.84, -6.84]}, "list_of_orders": [{"order": "the ground state's order (spins opposed in all of the Eu–Eu pairs at 6.50 Å and none at 7.39 Å)", "energy_meV_per_magnetic_atom": -0.7}, {"order": "spins opposed in all of the Eu–Eu pairs at 6.50 Å and half at 7.39 Å", "energy_meV_per_magnetic_atom": -0.5}, {"order": "spins opposed in half of the Eu–Eu pairs at 6.50 Å and none at 7.39 Å", "energy_meV_per_magnetic_atom": -0.3}, {"order": "spins opposed in all of the Eu–Eu pairs at 6.50 Å and all at 7.39 Å", "energy_meV_per_magnetic_atom": -0.3}, {"order": "parallel spins", "energy_meV_per_magnetic_atom": 0}]}, "structure": {"cell": {"a": 12.142, "b": 3.938, "c": 14.238}, "sites": [["Eu", "4c", 0.2385, 0.25, 0.1688], ["Sc", "4c", 0.0565, 0.25, 0.3889], ["Sc", "4c", 0.0834, 0.25, 0.9037], ["Se", "4c", 0.0916, 0.25, 0.5747], ["Se", "4c", 0.2973, 0.25, 0.8366], ["Se", "4c", 0.3749, 0.25, 0.5308], ["Se", "4c", 0.4696, 0.25, 0.2851]], "relaxed_in": "r²SCAN", "starting_structure": "a calculated one from the Materials Project"}, "ground_state": {"method": "r²SCAN", "program": "dft", "energy_above_hull_meV_per_atom": 0}, "notes_on_the_results": {"notes": ["By their coarse meshes of k-points, the list's energies can be several meV off.", "The lowest orders that were compared lie within 1 meV per magnetic atom of each other, so in this method the crystal would order only below about 10 K, if at all, unless other pairs of spins couple more strongly.", "The magnetic order is undecided, since the lowest states are too close to rank with confidence. One of them has a net moment of 7.0 μB per formula unit, and the values are for another. Spins are parallel out to 3.94 Å, and opposed in all of the Eu–Eu pairs at 6.50 Å and in none at 7.39 Å. The spins form alternating (100) layers, 6.1 Å apart. The pairs that Se bridges at over 140° are Eu–Se–Eu at 6.50 Å (161°), all opposed.", "This is the lowest state found from 12 collinear starts. The list's distances and energies, per Eu, are from rougher runs with fewer k-points, on the structure relaxed from parallel spins. With the full k-points, and relaxed only where that promised a gain, this state lies 0.7 meV per Eu below parallel spins. Relaxing this order promised next to no gain, so its structure is the one to which the parallel start relaxed. The list leaves out further states, from −0.1 up."]}}